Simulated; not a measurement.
{"formula": "Ag4BiF8", "space_group": "R-3m", "property": "relaxed structure and formation energy", "method": {"name": "r²SCAN", "program": "dft", "known_error": "On oxides and halides in our tests, it missed measured formation enthalpies by 0.07 eV per atom and volumes by 1% on average. Its competing phases and elements may have used any of our builds. Put on one zero, their energies agreed within 0.13 meV per atom in nine of ten, but about one magnetic run in fifty ended in another state."}, "notes": ["A learned potential took the relaxation's first steps, and DFT finished it. No distortion of lower symmetry was looked for, except any that an order of spins or orbitals brings, so the crystal may be unstable against one.", "The values with spin–orbit coupling rest on a further run, with no atom moved and the spins started along c. All the others leave it out. In our tests on four compounds of Pb, formation energies lay 0.12 eV per atom below measured enthalpies on average without the coupling, and 0.03 below with it.", "The hull is built from a list of measured and predicted phases of these elements, in the same method. Most of those were relaxed by a learned potential and then loosely by DFT, which in a few left the potential's cell as it was.", "In our tests the cohesive energies of 22 transition metals missed by 0.4 eV per atom on average, and a compound carries its elements' errors in proportion.", "Without spin–orbit coupling, which lowers free atoms of Tl, Pb, Bi and Po, the cohesive energy is too high.", "The states at the Fermi level are averaged over about 0.1 eV.", "A label such as Ag1 counts that element's sites, in the structure's order.", "The formation energy is relative to fcc Ag, rhombohedral Bi and F₂ molecules.", "Our list of phases has no other structure of this formula, so none was compared.", "Without a U, r²SCAN can turn an insulating oxide or halide with moments into a metal.", "r²SCAN can give a metal moments that are too large, or that the real one lacks, and can choose the wrong order."], "caution": "Some of these results are doubtful; see the notes after them.", "values": {"formation_energy_eV_per_atom": -1.515, "energy_above_hull_meV_per_atom": 138, "cohesive_energy_eV_per_atom": 3.11, "band_gap_eV": 0.0, "states_at_fermi_level_per_eV_per_atom": 0.44, "unenhanced_sommerfeld_coefficient_mJ_per_K2_per_mol_of_atoms": 1.04, "density_g_per_cm3": 5.52, "volume_Å3_per_atom": 18.32, "magnetic_order": "ferromagnetic", "kind_of_order_is_decided_in_this_method": false, "net_moment_μB_per_formula_unit": 1.0, "formation_energy_with_spin_orbit_eV_per_atom": -1.47, "band_gap_with_spin_orbit_eV": 0.0, "states_at_fermi_level_with_spin_orbit_per_eV_per_atom": 0.42, "dimensions_of_bonding": 3, "is_polar": false, "nearest_neighbours_Å": {"Ag–F": 2.18, "Bi–F": 2.29}, "neighbours": {"Ag1": "6 F at 2.63 Å [AgF₆ octahedron]", "Ag2": "6 F (2 at 2.18 and 4 at 2.43 Å) [AgF₆ octahedron, uneven bonds, angles 80 to 100°]", "Bi": "6 F at 2.29 Å [BiF₆ octahedron, angles 85 to 95°]", "F1": "3 Ag at 2.18 Å", "F2": "1 Bi at 2.29 Å and 3 Ag (2 at 2.43 and 1 at 2.63 Å)"}, "shortest_distances_of_other_pairs_Å": {"Ag–Ag": 3.41, "Ag–Bi": 3.55}, "lowest_mixture_of_other_formulas": [{"formula": "Ag3F4", "space_group": "I-42d", "share_of_atoms": 0.538, "formation_energy_eV_per_atom": -1.241, "structure_is_by_analogy": true}, {"formula": "AgBi4F13", "space_group": "I-4", "share_of_atoms": 0.346, "formation_energy_eV_per_atom": -2.462, "structure_is_by_analogy": true}, {"formula": "AgF", "space_group": "P6_3/mmc", "share_of_atoms": 0.115, "formation_energy_eV_per_atom": -1.159, "structure_is_from": "our own calculations"}], "energy_above_that_mixture_meV_per_atom": 138}, "structure": {"cell": {"a": 6.82, "c": 17.739}, "sites": [["Ag", "3a", 0, 0, 0], ["Ag", "9e", 0.5, 0, 0], ["Bi", "3b", 0, 0, 0.5], ["F", "6c", 0, 0, 0.2802], ["F", "18h", 0.152, 0.848, 0.5803]], "relaxed_in": "r²SCAN", "before_relaxation": {"source": "a calculated one from the Alexandria database", "space_group": "R-3m", "cell": {"a": 7.023, "c": 17.77}, "sites": [["Ag", "3a", 0, 0, 0], ["Ag", "9e", 0.5, 0, 0], ["Bi", "3b", 0, 0, 0.5], ["F", "6c", 0, 0, 0.2822], ["F", "18h", 0.1498, 0.8502, 0.5798]]}}, "notes_on_the_results": {"notes": ["In a separate calculation of its elastic constants at 0 K, a strain lowered the structure's energy, so it came out mechanically unstable. These values are for it undistorted.", "Through its 6 F, Ag1 shares edges with 6 Ag, and corners with 6 Bi. Through its 6 F, Ag2 shares edges with 6 Ag and 2 Bi. Through its 6 F, Bi shares edges with 6 Ag, and corners with 6 Ag.", "The AgF in the mixture lies 20 meV per atom below a measured form, which is in space group Fm-3m (COD 9008598).", "The magnetic order is undecided, since the lowest states are too close to rank with confidence.", "Its Fermi level lies about 0.1 eV below a gap of about 1.9 eV, with 1 hole between them for every 13 atoms."]}, "run_times": {"relaxation_and_ground_state": ["The learned potential PET-MAD, first guess at the structure, which DFT may not use (13 atoms): 10 s on 4 vCPUs (Intel Xeon).", "r²SCAN single point, 5 runs (13 atoms): from 8 s (5×5×5 k-mesh, light settings) to 12 s (128 k-points, spin-polarised, light settings) on 4 vCPUs (AMD EPYC), summing to 53 s.", "r²SCAN single point, 7 runs (spin-polarised, light settings): from 7 s to 23 s (both of those: 26 atoms, 64 k-points) on 16 vCPUs (AMD EPYC), summing to 97 s.", "r²SCAN relaxation, 4 runs (spin-polarised): from 15 s (13 atoms, 432 k-points, 2 steps) to 29 s (26 atoms, 256 k-points, 2 steps) on 16 vCPUs (AMD EPYC), summing to 81 s.", "r²SCAN single point with band energies, 2 runs (13 atoms, 8×8×8 k-mesh, spin-polarised): 16 s (bands at 13 k-points) and 22 s (bands at 111 k-points) on 16 vCPUs (AMD EPYC).", "r²SCAN single point with density of states (13 atoms, 108 k-points, 864-point k-mesh for the density of states, spin-polarised): 20 s on 16 vCPUs (AMD EPYC).", "r²SCAN+SOC single point with density of states (13 atoms, 108 k-points, 864-point k-mesh for the density of states): 32 s on 16 vCPUs (AMD EPYC).", "Together these used 76 vCPU-minutes."]}}